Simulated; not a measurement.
{"formula": "MgIn2SnAs4", "space_group": "I-42m", "property": "point defect", "of": {"defect": "Sb on Sn's site"}, "method": {"name": "r²SCAN+rVV10 supercell at one k-point, searched from several starting structures in PBEsol, corrected for its size, and set against HSE06's band edges", "program": "VASP 6.6.1, with our DFT code for the band edges and the permittivity, and pydefect 0.10.1 for the correction", "known_error": "Twenty donors' levels were 0.15 eV from measured ones on average, but the seven deeper than 0.1 eV were 0.4 off and the worst 1.4; formation energies were 0.5 eV off for Schottky and Frenkel pairs, nearly all in halides, and a like calculation of neutral oxygen vacancies was 0.8 eV off."}, "notes": ["Charges from +1 to −1 were calculated, in a supercell of 48 atoms whose images lie 11.3 Å apart. There, at one mean-value k-point, away from Γ, VASP relaxed eight defect structures with PBEsol, and then, with r²SCAN+rVV10, the best at each charge that the defect held. A relaxation stops, often at its first step in the second functional, once it is predicted to gain under 4 meV more in the first or 8 meV in the second, and that gain is counted. One that runs out of steps may have up to 50 meV left. The size correction (after Kumagai and Oba) uses a static permittivity of 13.5 to 13.7 by axis.", "Only the nearest neighbours are listed, so longer bonds may be left out."], "caution": "Some of these results are doubtful; see the notes after them.", "values": {"host_band_gap_eV": 0.92, "stable_charges": [1, 0], "transition_levels": [{"charges": "+1/0", "above_valence_band_eV": 0.91, "below_conduction_band_eV": 0.01, "kind": "shallow donor"}], "formation_energy_with_fermi_level_at_valence_band_top_eV": {"+1": 0.08, "0": 0.99}, "formation_energy_with_fermi_level_in_mid_gap_eV": 0.54, "growth_for_these_energies": {"favours_the_defect": "most", "chemical_potentials_from_elements_at_0_K_eV": {"Sb": 0.0, "Sn": -0.22}, "in_equilibrium_with": ["elemental Sb", "solid InAs from the Materials Project", "solid Mg₃As₂ from the Materials Project", "solid MgAs₄ from the Materials Project"]}}, "structure": {"cell": {"a": 6.075, "c": 12.02}, "sites": [["Mg", "2a", 0, 0, 0], ["In", "4d", 0, 0.5, 0.25], ["Sn", "2b", 0, 0, 0.5], ["As", "8i", 0.2493, 0.2493, 0.1229]], "relaxed_in": "r²SCAN+rVV10", "starting_structure": "a calculated one, made by putting other elements into a structure from the Materials Project or the Crystallography Open Database and relaxing it with the learned potential PET-OMat"}, "ground_state": {"method": "r²SCAN+rVV10", "program": "our DFT code", "energy_above_hull_meV_per_atom": 0, "magnetic_order": "none"}, "notes_on_the_results": {"notes": ["Aligned by the mean electrostatic potential, HSE06's valence-band top lies 0.16 eV below r²SCAN+rVV10's, and its conduction-band bottom 0.13 eV above r²SCAN+rVV10's, whose gap is 0.63 eV with the supercell's settings. These values leave out spin–orbit coupling, which narrows the ground state's gap by 0.10 eV. Unless it is said below, a deep level stays put while those edges move, so its depth changes by that edge's shift.", "The level (+1/0) is shallow: no deeper state of its electron was found by a search that began in PBEsol, and a hydrogen-like model with a calculated band mass of 0.077 free-electron masses binds it by under 0.01 eV.", "At a charge of +1, it has 4 As at 2.61 Å, where Sn had 4 As at 2.61 Å.", "With the Fermi level at the valence-band top, the formation energy is 2.57 eV at a charge of −1. By these runs that charge is never stable, and in a larger cell the defect may not keep it.", "The remaining notes are on the crystal's structure and ground state.", "At its size, the gap in r²SCAN+rVV10 is typically 20 to 40% too narrow, by our tests, and can be under half the real one."]}, "run_times": {"this_property": ["Our DFT code, r²SCAN single point, 2 runs (8 atoms): 7 s (75 k-points) and 7 s (200 k-points) on 4 vCPUs.", "Our DFT code, r²SCAN single point with band energies, 3 runs (8 atoms): from 8 s (5×5×5 k-mesh, bands at 3 k-points) to 20 s (5×5×5 k-mesh, bands at 70 k-points) on 4 vCPUs, summing to 36 s.", "Our DFT code, HSE06 single point (8 atoms, 75 k-points): 20 s on 16 vCPUs (AMD EPYC).", "Our DFT code, r²SCAN DFPT Γ-point phonons, permittivity and Born charges with their ground state (8 atoms, 200 k-points, further k-points of its own for the field's response): 6 s on one H100 GPU.", "pydefect, finite-size charge corrections, 11 runs: 2 to 3 s each on 4 vCPUs (AMD EPYC), summing to 25 s.", "Its runs, timed or not, include those on the perfect crystal, and any on an element, but not those behind its hull of competing phases."]}}